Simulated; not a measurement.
{"formula": "Ag2Te2S", "space_group": "C2/m", "property": "relaxed structure and formation energy", "method": {"name": "r²SCAN+rVV10", "program": "dft", "known_error": "On compounds with a large volume per atom in our tests, it missed measured formation enthalpies by 0.06 eV per atom and volumes by 1.7% on average. Its competing phases and elements may have used one too. Put on one zero, their energies agreed within 0.13 meV per atom in nine of ten, but about one magnetic run in fifty ended in another state."}, "notes": ["A learned potential took the relaxation's first steps, and DFT finished it. No distortion of lower symmetry was looked for, except any that an order of spins or orbitals brings, so the crystal may be unstable against one.", "The values with spin–orbit coupling rest on a further run, with no atom moved. All the others leave it out.", "The hull is built from a list of measured and predicted phases of these elements, in the same method. Most of those were relaxed by a learned potential and then loosely by DFT, which in a few left the potential's cell as it was.", "In our tests the cohesive energies of 22 transition metals missed by 0.4 eV per atom on average, and a compound carries its elements' errors in proportion.", "The states at the Fermi level are averaged over about 0.1 eV.", "A label such as Ag1 counts that element's sites, in the structure's order.", "The formation energy is relative to fcc Ag, trigonal Te and orthorhombic S₈.", "Our list of phases has no other structure of this formula, so none was compared."], "structure": {"cell": {"a": 17.486, "b": 4.257, "c": 7.186, "beta": 90.81}, "sites": [["Ag", "4i", 0.0667, 0, 0.1145], ["Ag", "4i", 0.3352, 0, 0.3199], ["Te", "4i", 0.0525, 0, 0.6458], ["Te", "4i", 0.2753, 0, 0.6987], ["S", "4i", 0.3653, 0, 0.9591]], "relaxed_in": "r²SCAN+rVV10", "before_relaxation": {"source": "a calculated one from the Alexandria database", "space_group": "C2/m", "cell": {"a": 17.555, "b": 4.345, "c": 7.3, "beta": 91.01}, "sites": [["Ag", "4i", 0.0684, 0, 0.1146], ["Ag", "4i", 0.337, 0, 0.3195], ["Te", "4i", 0.0525, 0, 0.6479], ["Te", "4i", 0.2725, 0, 0.6952], ["S", "4i", 0.3641, 0, 0.9527]]}}, "values": {"formation_energy_eV_per_atom": 0.005, "energy_above_hull_meV_per_atom": 72, "cohesive_energy_eV_per_atom": 2.88, "band_gap_eV": 0.0, "states_at_fermi_level_per_eV_per_atom": 0.38, "unenhanced_sommerfeld_coefficient_mJ_per_K2_per_mol_of_atoms": 0.9, "density_g_per_cm3": 6.25, "volume_Å3_per_atom": 26.75, "magnetic_order": "none", "formation_energy_with_spin_orbit_eV_per_atom": 0.008, "band_gap_with_spin_orbit_eV": 0.0, "states_at_fermi_level_with_spin_orbit_per_eV_per_atom": 0.39, "dimensions_of_bonding": 3, "is_polar": false, "nearest_neighbours_Å": {"Te–S": 2.43, "Ag–S": 2.5, "Ag–Te": 2.72}, "neighbours": {"Ag1": "2 S at 2.50 Å, 2 Te at 2.72 and 3.37 Å and 1 Ag at 2.83 Å [AgS₂Te₂, with angles of 79, 117, 120 and 126°; 3 more Te at 3.72 to 3.83 Å]", "Ag2": "1 S at 2.65 Å and 5 Te (2 at 2.88, 2 at 2.90 and 1 at 2.93 Å) [AgSTe₅ octahedron, angles 78 to 100°]", "Te1": "4 Ag (1 at 2.72, 2 at 2.90 and 1 at 3.37 Å) and 1 Te at 2.77 Å", "Te2": "1 S at 2.43 Å and 3 Ag (2 at 2.88 and 1 at 2.93 Å)", "S": "1 Te at 2.43 Å and 3 Ag (2 at 2.50 and 1 at 2.65 Å)"}, "lowest_mixture_of_other_formulas": [{"formula": "Ag2Te", "space_group": "P2_1/c", "share_of_atoms": 0.4, "formation_energy_eV_per_atom": -0.081, "structure_is_from": "the Materials Project"}, {"formula": "Ag2TeS3", "space_group": "Cc", "share_of_atoms": 0.4, "formation_energy_eV_per_atom": -0.085, "structure_is_from": "the Materials Project"}, {"formula": "Te", "share_of_atoms": 0.2}], "energy_above_that_mixture_meV_per_atom": 72}, "notes_on_the_results": {"notes": ["The relaxed crystal is itself among the listed phases, one from Alexandria.", "No lower state came from starting with parallel spins."]}, "run_times": {"relaxation_and_ground_state": ["The learned potential PET-MAD, first guess at the structure, which DFT may not use (10 atoms): 10 s on 4 vCPUs (Intel Xeon).", "r²SCAN+rVV10 single point, 5 runs (10 atoms): from 9 s (36 k-points, spin-polarised) to 31 s (120 k-points, spin-polarised, light settings) on 4 vCPUs, summing to 1.8 min.", "r²SCAN+rVV10 relaxation (10 atoms, 162 k-points, 9 steps): 34 s on 16 vCPUs (AMD EPYC).", "r²SCAN+rVV10 single point with band energies (10 atoms, 162 k-points, bands at 241 k-points): 78 s on 4 vCPUs (Intel Xeon Platinum 8175M).", "r²SCAN+rVV10 single point with density of states (10 atoms, 80 k-points, 640-point k-mesh for the density of states): 51 s on 4 vCPUs (Intel Xeon Platinum 8259CL).", "r²SCAN+rVV10+SOC single point with density of states (10 atoms, 80 k-points, 640-point k-mesh for the density of states): 4 s on one H100 GPU.", "Together these used 26 vCPU-minutes and 4 s of an H100."]}}